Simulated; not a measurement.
{"formula": "MgRh4Zn2Sn", "space_group": "R-3m", "property": "Mössbauer parameters", "of": {"nucleus": "119Sn"}, "method": {"name": "r²SCAN", "program": "dft", "known_error": "In our tests its isomer shifts missed 27 measured ones by 0.12 mm/s on average, and its splittings were typically a quarter off, and too large for tin(II)."}, "notes": ["The parameters are for atoms at rest. Velocities are for the γ ray of 23.87 keV. The splitting has the sign of eQVzz, for the excited level's tabulated quadrupole moment Q of −132 mb (Stone, IAEA, INDC(NDS)-0833, 2021).", "The isomer shift is against CaSnO₃ or SnO₂, from the density at the nucleus by a straight line that is fitted to the measured shifts of 27 sites. How well it ranks similar crystals hasn't been tested.", "Spin–orbit coupling is left out, which can move the gradients at and beside Sn. In our tests it moved some heavy elements' by next to nothing, and Bi's in Bi₂Se₃ by over half."], "structure": {"cell": {"a": 4.337, "c": 21.281}, "sites": [["Mg", "3a", 0, 0, 0], ["Rh", "6c", 0, 0, 0.126], ["Rh", "6c", 0, 0, 0.3765], ["Zn", "6c", 0, 0, 0.255], ["Sn", "3b", 0, 0, 0.5]], "relaxed_in": "r²SCAN", "starting_structure": "a calculated one from the Alexandria database"}, "values": {"sites": {"Sn": {"isomer_shift_mm_per_s": 1.31, "quadrupole_splitting_mm_per_s": 0.1, "Vzz_1e21_V_per_m2": -1.16, "asymmetry": 0, "Vzz_axis": "along c (towards a neighbouring Rh)"}}}, "ground_state": {"method": "r²SCAN", "program": "dft", "energy_above_hull_meV_per_atom": 11, "magnetic_order": "none"}, "notes_on_the_results": {"notes": ["By Löwdin's projections, Sn's valence shell holds 1.34 s and 2.92 p electrons, of which the p orbital along the axis of Vzz holds 0.98 electrons, and the two across it 0.97 each on average. These counts move charge from anions to cations, so they compare only between sites with like neighbours, and to about 0.03 electron. In our tests an imbalance of under 0.2 electron followed the gradient poorly. In a few test crystals an s electron was worth about +3.6 mm/s of shift, and a p electron −0.4."]}, "run_times": {"this_property": ["r²SCAN single point with electric field gradients (8 atoms, 4,000 k-points): 22 s on 16 vCPUs (AMD EPYC).", "r²SCAN single point with electric field gradients (8 atoms, 1,728 k-points): 34 s on 4 vCPUs (AMD EPYC).", "r²SCAN single point (8 atoms, 864 k-points): 27 s on 4 vCPUs (AMD EPYC).", "Together these used 9.9 vCPU-minutes."]}}